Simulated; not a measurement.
{"formula": "Hg2ZnTe3", "space_group": "Cc", "property": "infrared spectrum", "method": {"name": "r²SCAN+rVV10, from the harmonic vibrations at Γ and the Born charges, with the response to a field in r²SCAN", "program": "dft", "known_error": "In our tests of r²SCAN on 200 measured infrared and Raman lines of 41 crystals, half of the frequencies were within 1.6% and nine in ten within 7%, soft ones worst, but no intensity was compared with a measurement."}, "notes": ["By symmetry, the optical modes are 16A′ + 17A″, seen in both Raman and infrared spectra.", "Only a few kinds of bond are examined in naming a mode's motion, so it may also stretch others.", "The lines are at their harmonic, transverse frequencies. Stability away from Γ wasn't calculated. Intensities are areas, averaged over directions and for a mole of the formula as it's written. A relative one has the largest as 100. Brackets give the direction of the field that is absorbed. Only the main shares of the kinetic energy are given.", "The remaining notes are on the crystal's structure and ground state.", "With spin–orbit coupling a gap in r²SCAN+rVV10 is usually too narrow, so it needn't be nearer the real one than the gap without."], "caution": "Some of these results are doubtful; see the notes after them.", "structure": {"cell": {"a": 7.79, "b": 13.539, "c": 7.785, "beta": 109.25}, "sites": [["Hg", "4a", 0, 0.0847, 0], ["Hg", "4a", 0.0037, 0.2551, 0.4996], ["Zn", "4a", 0.0009, 0.42, 0.9984], ["Te", "4a", 0.1163, 0.4261, 0.3588], ["Te", "4a", 0.1212, 0.2603, 0.8824], ["Te", "4a", 0.1428, 0.0846, 0.3833]], "relaxed_in": "r²SCAN+rVV10", "starting_structure": "a calculated one from the Alexandria database"}, "values": {"infrared_active_lines": 33, "strongest_line_cm-1": null}, "ground_state": {"method": "r²SCAN+rVV10", "program": "dft", "energy_above_hull_meV_per_atom": 5, "magnetic_order": "none"}, "notes_on_the_results": {"notes": ["In r²SCAN+rVV10 the least direct gap is only 0.21 eV, under our limit of 0.3 eV, below which the response to a field may not be converged. So the spectrum's numbers are only as calculated, and none but the number of lines counts as a value.", "The Born charges, as means over directions and each element's atoms, are 2.87 for Hg, 2.13 for Zn and −2.63 for Te.", "The lowest frequency is too near zero to tell whether the crystal would distort, since for such a vibration a real one under 20 cm⁻¹ can't be told from an imaginary one.", "The highest longitudinal wave lies at 185 cm⁻¹.", "Spin–orbit coupling closes the gap in r²SCAN+rVV10, so these values, which leave it out, may be far off.", "The remaining notes are on the crystal's structure and ground state.", "In r²SCAN+rVV10, a gap as narrow as this crystal's is often half the real one, or less."]}, "run_times": {"this_property": ["r²SCAN+rVV10 finite-difference Γ-point phonons with their ground state (12 atoms, 108 k-points): 6.4 min on 16 vCPUs (AMD EPYC).", "r²SCAN DFPT permittivity and Born charges with their ground state (12 atoms, 108 k-points, 240-point k-mesh for the density and further k-points of its own for the field's response): 4.3 min on 16 vCPUs (AMD EPYC).", "Together these used 2.8 vCPU-hours."]}}